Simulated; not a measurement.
{"material": "amorphous Zn₇₅In₂₅ oxide", "family": "amorphous oxide semiconductors", "design": {"base": "Zn", "second": "In", "second_percent": 25, "third": null, "third_percent": 0, "fourth": null, "fourth_percent": 0}, "nominal_atomic_percent": {"In": 11.76, "O": 52.94, "Zn": 35.29}, "method": "One cell of this glass, which learned potentials quenched from the melt and DFT then relaxed. One cell's values scatter about the glass's. Springs kept the hot anions from pairing. So fast a quench leaves more disorder than a real glass has, and the composition may really crystallise or unmix. VASP then calculated the cells in r²SCAN+rVV10 at one k-point, without spin. A cell counts as relaxed if no force is over 0.15 eV/Å. A learned potential proposes how the ions follow a strain or a field, and directions in which it slides are pinned. That can leave one cell's modulus a fifth too high. The moduli are Voigt's averages, an upper bound. Neighbours are counted within 1.32 times the cation's usual distance to its three nearest anions, and their means are over the cations. The mean bond length averages each kind of bond's median. The formation energy is from the elements' crystals and molecules, whose runs had their own cutoff and k-meshes, with no correction. The electrons' responses are plain r²SCAN's. ε∞ is from our DFT code, by perturbation theory on a 3×3×3 mesh, with the cells as VASP had relaxed them. The ions' part of κ is VASP's, with Born charges from a finite field at one k-point. The spectrum is VASP's, of independent electrons on a 3×3×3 mesh, with the empty bands raised by HSE06's shift. Tauc's line is fitted where α is 30,000 to 200,000 per cm, and no gap is given where it ends well below the cells' lowest transitions. The index is at 633 nm, from our DFT code's ε∞, with that spectrum's dispersion.", "check_against_measurements": {"summary": "Against measurements on dense films and bulk glasses of oxides and oxynitrides, this method's mean error, and its root-mean-square error in a change, were: density 1% low and 5% (45 cases); Young's modulus 18% low and 21% (29 cases); index 1% high and 3% (34 cases); dielectric constant κ 3% low and 37% (76 cases); Tauc gap 13% low and 23% (31 cases, and 1 with no value). Over amorphous materials of all sorts, they were 1% high and 2% for 50 bond lengths, and 1% high and 13% for 53 coordination numbers. No formation energy or thermal conductivity was compared. Those cases had ε∞ from VASP's finite field at one k-point, so the index and κ with our DFT code's ε∞ haven't been compared with measurements.", "properties": {"density": {"bar": "met", "least_change_taken_as_resolved": "12%"}, "Young's modulus": {"bar": "missed, with an error in a change of 21% (23% among films), against a bar of 11% and 64% for predicting no change", "least_change_taken_as_resolved": "26%"}, "refractive index": {"bar": "missed, with an error in a change of 4.1% among films, against a bar of 3.5% and 19% for predicting no change", "least_change_taken_as_resolved": "7%"}, "dielectric constant κ": {"bar": "missed, with an error in a change of 37% (45% among films), against a bar of 15% and 90% for predicting no change", "least_change_taken_as_resolved": "57%"}, "mean bond length": {"bar": "missed, with an error in a change of 2.7% among films, against a bar of 2% and 22% for predicting no change", "least_change_taken_as_resolved": "4%"}, "mean coordination number": {"bar": "missed, with an error in a change of 13% (15% among films), against a bar of 10% and 69% for predicting no change", "least_change_taken_as_resolved": "17%"}}}, "atoms_in_the_cell": {"In": 12, "O": 54, "Zn": 36}, "density_g_per_cm3": 5.962, "youngs_modulus_gpa": 92.262, "mean_coordination": 4.312, "mean_bond_length_angstrom": 2.033, "formation_energy_ev_per_atom": -1.601, "static_dielectric_constant": 14.411, "refractive_index": 2.212, "bulk_modulus_gpa": 82.487, "shear_modulus_gpa": 35.118, "electronic_dielectric_constant": 4.459, "hse06_gap_between_levels_at_gamma_ev": 2.212, "failures": [], "structure_from_the_learned_potential": {"cubic_cell_side_angstrom": 10.931, "positions_angstrom": {"In": [[6.824, 7.586, 2.17], [7.541, 1.41, 5.358], [1.203, 6.315, 9.758], [6.88, 4.768, 4.658], [10.116, 3.485, 10.167], [10.424, 4.04, 4.108], [9.2, 6.284, 7.338], [8.118, 8.771, 10.115], [7.213, 10.806, 2.228], [10.365, 0.036, 3.349], [7.818, 2.805, 2.102], [10.845, 0.604, 0.248]], "O": [[0.968, 7.074, 4.799], [0.364, 2.082, 3.852], [0.069, 6.411, 0.576], [0.707, 2.673, 0.702], [1.523, 4.594, 3.138], [6.221, 1.1, 3.704], [4.348, 10.682, 8.679], [2.606, 0.555, 6.436], [10.109, 8.764, 2.987], [9.137, 7.905, 5.839], [4.998, 7.984, 9.494], [10.116, 9.443, 10.626], [8.375, 7.307, 0.843], [5.959, 3.748, 2.578], [1.52, 0.342, 9.781], [3.633, 2.899, 7.827], [6.84, 9.444, 0.729], [0.759, 10.158, 4.867], [3.447, 1.967, 2.757], [1.036, 4.24, 9.279], [8.748, 3.943, 0.701], [8.921, 10.865, 4.89], [8.327, 3.182, 4.172], [9.612, 5.613, 3.119], [4.943, 5.346, 8.705], [6.477, 2.633, 9.043], [2.757, 5.497, 0.13], [5.969, 8.288, 6.671], [2.072, 7.872, 2.1], [9.224, 4.444, 8.553], [0.146, 7.152, 8.123], [4.932, 7.374, 1.325], [1.951, 8.353, 9.833], [4.036, 6.578, 4.362], [9.08, 0.865, 1.914], [0.624, 2.292, 7.012], [7.116, 6.647, 3.976], [2.536, 5.233, 6.525], [5.342, 3.601, 5.476], [8.463, 2.085, 7.06], [7.544, 10.499, 8.949], [7.971, 7.343, 8.687], [1.086, 10.71, 1.857], [3.683, 10.315, 0.762], [2.884, 8.314, 6.863], [5.824, 0.339, 6.274], [6.65, 9.248, 3.583], [9.434, 1.512, 9.887], [3.651, 9.713, 3.905], [10.579, 10.342, 7.694], [6.573, 1.477, 0.918], [3.82, 2.514, 10.737], [10.316, 4.903, 5.985], [7.271, 5.324, 6.732]], "Zn": [[2.226, 3.571, 10.711], [9.265, 5.653, 1.248], [4.822, 3.448, 9.322], [2.571, 9.755, 5.611], [3.869, 7.815, 2.905], [1.241, 0.675, 7.948], [4.409, 7.556, 5.882], [6.211, 6.783, 8.148], [5.342, 10.41, 4.581], [1.607, 5.975, 1.767], [0.27, 9.05, 8.989], [10.213, 8.162, 1.196], [9.919, 7.101, 4.239], [1.421, 6.929, 6.667], [2.018, 9.219, 0.654], [4.95, 2.564, 1.34], [1.66, 2.732, 2.437], [1.269, 1.386, 5.361], [10.013, 9.644, 5.977], [4.869, 2.637, 3.918], [5.021, 9.085, 0.172], [7.3, 1.268, 10.055], [4.305, 1.201, 7.228], [6.054, 9.981, 7.799], [4.368, 6.383, 10.444], [3.05, 0.072, 2.5], [7.425, 3.784, 7.941], [9.082, 0.58, 8.152], [1.096, 8.6, 3.607], [3.423, 0.651, 10.174], [2.371, 5.609, 4.564], [9.95, 3.34, 7.034], [7.306, 8.176, 5.205], [4.373, 4.53, 6.885], [3.469, 8.906, 8.636], [1.845, 3.703, 7.538]]}}, "structure_relaxed_by_dft": {"cubic_cell_side_angstrom": 10.858, "positions_angstrom": {"In": [[6.807, 7.559, 2.16], [7.466, 1.434, 5.316], [1.241, 6.275, 9.67], [6.717, 4.771, 4.591], [10.018, 3.491, 10.084], [10.363, 4.003, 4.083], [9.128, 6.244, 7.282], [8.072, 8.736, 10.038], [7.131, 10.765, 2.211], [10.268, 0.033, 3.327], [7.746, 2.824, 2.106], [10.751, 0.611, 0.245]], "O": [[1.008, 7.005, 4.717], [0.326, 2.046, 3.814], [0.057, 6.357, 0.514], [0.637, 2.675, 0.7], [1.557, 4.511, 3.132], [6.139, 1.104, 3.675], [4.337, 10.624, 8.645], [2.65, 0.58, 6.373], [10.016, 8.707, 2.962], [9.107, 7.847, 5.802], [4.99, 7.932, 9.414], [10.064, 9.403, 10.56], [8.313, 7.27, 0.795], [5.879, 3.778, 2.644], [1.52, 0.381, 9.74], [3.563, 2.884, 7.851], [6.796, 9.406, 0.721], [0.764, 10.1, 4.83], [3.394, 1.919, 2.794], [0.999, 4.216, 9.186], [8.563, 3.928, 0.618], [8.833, 10.793, 4.869], [8.26, 3.2, 4.15], [9.713, 5.564, 2.987], [4.945, 5.296, 8.721], [6.335, 2.505, 8.851], [2.735, 5.443, 0.139], [5.922, 8.243, 6.604], [2.064, 7.796, 2.069], [9.097, 4.424, 8.481], [0.138, 7.108, 8.068], [4.933, 7.28, 1.312], [1.955, 8.307, 9.758], [4.164, 6.426, 4.314], [9.005, 0.883, 1.891], [0.611, 2.271, 6.932], [7.26, 6.597, 3.921], [2.562, 5.222, 6.48], [5.329, 3.499, 5.525], [8.401, 2.092, 7.001], [7.519, 10.438, 8.879], [7.933, 7.324, 8.605], [1.075, 10.639, 1.852], [3.679, 10.243, 0.795], [2.863, 8.234, 6.82], [5.804, 0.345, 6.239], [6.603, 9.191, 3.565], [9.341, 1.518, 9.814], [3.629, 9.569, 3.895], [10.56, 10.299, 7.633], [6.497, 1.517, 0.912], [3.773, 2.504, 10.736], [10.268, 4.908, 5.943], [7.157, 5.321, 6.668]], "Zn": [[2.176, 3.536, 10.618], [9.168, 5.605, 1.168], [4.777, 3.425, 9.341], [2.554, 9.688, 5.6], [3.85, 7.701, 2.886], [1.305, 0.698, 7.897], [4.362, 7.463, 5.845], [6.172, 6.744, 8.09], [5.294, 10.317, 4.581], [1.531, 5.902, 1.773], [0.275, 8.988, 8.916], [10.16, 8.087, 1.178], [9.821, 7.028, 4.179], [1.371, 6.878, 6.592], [2.0, 9.167, 0.648], [4.879, 2.565, 1.417], [1.627, 2.675, 2.405], [1.266, 1.353, 5.305], [9.96, 9.579, 5.945], [4.753, 2.588, 3.984], [4.988, 9.019, 0.161], [7.231, 1.274, 9.978], [4.344, 1.249, 7.221], [6.027, 9.906, 7.753], [4.373, 6.324, 10.421], [3.02, 0.028, 2.531], [7.315, 3.74, 7.848], [9.048, 0.593, 8.072], [1.096, 8.549, 3.564], [3.428, 0.655, 10.138], [2.429, 5.539, 4.514], [9.877, 3.332, 6.982], [7.277, 8.141, 5.177], [4.372, 4.489, 6.914], [3.457, 8.864, 8.571], [1.815, 3.692, 7.447]]}}, "run_times": ["r²SCAN response to a field in our DFT code, 4 runs (102 atoms): 30 to 40 s each on one H100."]}